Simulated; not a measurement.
{"formula": "GaP0.491As0.509", "space_group": "F-43m", "property": "random alloy", "of": {"alloy": "GaP1-xAsx", "x": 0.509}, "method": {"name": "r²SCAN on a special quasirandom cell of 110 atoms, at 0 K and without the entropy of mixing; the gap is HSE06's without spin–orbit coupling, self-consistent on one k-point, plus what a dense mesh adds in the end members, and with degenerate band edges averaged", "program": "The DFT code, and icet 4.0 for the arrangement", "known_error": "In our tests on 14 alloys of tetrahedral semiconductors, the gap (with spin–orbit coupling, where that was calculated) was on average 0.2 eV narrower than the measured one (mostly at low temperature); outside the nitrides the bowing was on average 0.1 eV off, and usually too small; and six alloys' interaction parameters lay on average 0.03 eV from those fitted to phase diagrams, usually above."}, "notes": ["A point with no name holds a band edge of an end member, and in the alloy may lie on a valley's slope.", "The distances are means over each shared site's 4 nearest atoms.", "Our list of phases has no other structure of this formula, so none was compared.", "Coordinates of k are in the reciprocal axes of the conventional cell."], "caution": "Some of these results are doubtful; see the notes after them.", "values": {"band_gap_eV": 2.02, "band_gap_with_spin_orbit_eV": 1.95, "gap_type": null, "valence_top_at": "Γ", "conduction_bottom_at": "Γ", "gaps_to_the_conduction_edge_at_other_points_eV": {"L": 2.07, "near k = (0.85, 0, 0)": 2.09, "near k = (0.35, 0.35, 0.35)": 2.27}, "bowing_at_this_x_eV": 0.15, "end_members_gaps_in_this_structure_eV": {"GaP": 2.26, "GaAs": 1.35}, "mixing_energy_meV_per_atom": 6.1, "interaction_parameter_eV_per_shared_site": 0.049, "formation_energy_eV_per_atom": -0.483, "density_g_per_cm3": 4.76, "volume_Å3_per_atom": 21.48, "volume_above_vegards_law_percent": -0.1, "mean_nearest_neighbour_distances_Å": {"Ga–P": 2.37, "Ga–As": 2.44}}, "structure": {"cell": {"a": 5.559}, "sites": [["Ga", "4a", 0, 0, 0], [{"P": 0.491, "As": 0.509}, "4c", 0.25, 0.25, 0.25]], "relaxed_in": "r²SCAN", "starting_structure": "one between the relaxed GaP and GaAs, both begun in the structure of GaP, which is a measured one from the Crystallography Open Database"}, "ground_state": {"method": "r²SCAN", "program": "dft", "energy_above_hull_meV_per_atom": 6}, "notes_on_the_results": {"notes": ["The direct and indirect gaps are too close to tell which is the smaller.", "The gap with spin–orbit coupling is HSE06's, less the 0.07 eV that the coupling takes from r²SCAN's gap in this cell.", "The bowing is of the gap at Γ, which is 2.80 eV in GaP and 1.35 in GaAs.", "The structure is the supercell's average, in GaP's symmetry, and the atoms lie up to 0.11 Å from its sites. A learned potential took the relaxation's first steps, and DFT finished it.", "The formation energy is relative to α-Ga, black P (measured enthalpies start from red P or else from white P, which lies higher) and black As (not its usual form)."]}, "run_times": {"this_property": ["r²SCAN single point, 6 runs (2 atoms): from 1 s (9×9×9 k-mesh) to 9 s (440 k-points) on 4 vCPUs, summing to 26 s.", "r²SCAN relaxation, 2 runs (2 atoms, 3 steps): 2 s (7×7×7 k-mesh) and 3 s (6×6×6 k-mesh) on 4 vCPUs.", "r²SCAN relaxation (110 atoms, 2×2×2 k-mesh, 4 steps): 25 min on 16 vCPUs (AMD EPYC).", "r²SCAN single point with band energies, 7 runs (2 atoms): from 1 s (6×6×6 k-mesh, bands at 13 k-points) to 5 s (8×8×8 k-mesh, bands at 96 k-points) on 4 vCPUs, summing to 19 s.", "r²SCAN single point with band energies (110 atoms, 1 k-point, bands at 12 k-points): 8.1 min on 16 vCPUs (AMD EPYC).", "The learned potential PET-MAD, relaxations of the shaken end members, with the choice of their supercell (110 atoms): 67 s on 4 vCPUs (AMD EPYC).", "HSE06 single point with band energies, 4 runs (2 atoms, bands at 4 k-points): from 13 s (6×6×6 k-mesh) to 28 s (7×7×7 k-mesh) on 16 vCPUs (AMD EPYC), summing to 85 s.", "icet and the learned potential PET-MAD, search for a special quasirandom structure, and its relaxation to start DFT from (110 atoms): 37 s on 4 vCPUs (Intel Xeon).", "r²SCAN+SOC single point with band energies, 2 runs (2 atoms, 55 k-points, bands at 4 k-points): 11 to 14 s each on 4 vCPUs (AMD EPYC).", "r²SCAN+SOC single point with band energies (110 atoms, 1 k-point, bands at 1 k-point): 34 min on 32 vCPUs (AMD EPYC).", "HSE06 single point with unfolded bands (110 atoms, 1 k-point, bands at 4 k-points): 50 min on 32 vCPUs (Intel Xeon).", "Together these used 54 vCPU-hours.", "Its runs, timed or not, include those on its pure end members."]}}